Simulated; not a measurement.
{"formula": "Ca2V2O7", "space_group": "C2/m", "property": "point defect", "of": {"defect": "V on Ca's site"}, "method": {"name": "HSE06 supercell at one k-point, with the atoms held where r²SCAN left them after a search in PBEsol, and corrected for its size", "program": "VASP 6.6.1, with our DFT code for the band gap and the permittivities, and pydefect 0.10.1 for the correction"}, "notes": ["Charges from +3 to −3 were calculated, in a supercell of 66 atoms whose images lie 9.9 Å apart. There, at one mean-value k-point, away from Γ, VASP relaxed 39 defect structures with PBEsol, and then, with r²SCAN, the best at each charge that the defect held. A relaxation stops, often at its first step in the second functional, once it is predicted to gain under 4 meV more in the first or 8 meV in the second, and that gain is counted. One that runs out of steps may have up to 50 meV left. The size correction (after Kumagai and Oba) uses a static permittivity of 8.1 to 10.2 by axis.", "VASP then ran HSE06 on five of the defect's structures and on the perfect cell, with the atoms held. Those are the states that were stable in r²SCAN or might become so, with any other spin that lay lowest in PBEsol but that neither of the two could hold, and the hybrid hasn't tested any other charge. The valence-band top is the perfect cell's highest level, moved by r²SCAN's step from its k-point to the true top, and the gap of 4.8 eV is HSE06's by our DFT code.", "Where V has a partly filled d or f shell, its levels are less sure, since its structures and spins come from semilocal functionals, and a hybrid too can misplace such a shell.", "Only the nearest neighbours are listed, so longer bonds may be left out.", "In such a compound of V, HSE06's gap may be too wide as well as too narrow, and the levels' depths err with it.", "The remaining notes are on the crystal's structure and ground state.", "In our tests on thirteen oxides of pentavalent V, the gap in r²SCAN was from 13% narrower than the measured one to 30% wider, and more often wider."], "caution": "Some of these results are doubtful; see the notes after them.", "structure": {"cell": {"a": 7.221, "b": 9.262, "c": 4.951, "beta": 102.31}, "sites": [["Ca", "4g", 0, 0.3054, 0], ["V", "4i", 0.225, 0, 0.4105], ["O", "2c", 0, 0, 0.5], ["O", "4i", 0.3864, 0, 0.7123], ["O", "8j", 0.2408, 0.1503, 0.2227]], "relaxed_in": "r²SCAN", "starting_structure": "a calculated one from the Alexandria database"}, "values": {"host_band_gap_eV": 4.78, "stable_charges": null, "transition_levels": [{"charges": "+3/+2", "above_valence_band_eV": null, "below_conduction_band_eV": null}, {"charges": "+2/+1", "above_valence_band_eV": null, "below_conduction_band_eV": null}, {"charges": "+1/0", "above_valence_band_eV": 3.74, "below_conduction_band_eV": 1.04}]}, "ground_state": {"method": "r²SCAN", "program": "our DFT code", "energy_above_hull_meV_per_atom": 0, "magnetic_order": "none"}, "notes_on_the_results": {"notes": ["The study in r²SCAN has these doubts. A separate search, for the crystal's doping limits, found this defect lower, with a formation energy at the valence-band top of −6.26 eV at a charge of +3. So which charges are stable isn't settled, nor is any level or energy that this undercuts. The hybrid ran only on its structures, so a level beside a charge of +3 and +2 isn't settled here either.", "A charge of −3 isn't counted, since its last carriers are probably the band's own, which only so small a cell holds near the defect.", "As the Fermi level rises through the gap, the defect's charge seems to go from +3 to +2, then +1, then 0, then −3. (+3/+2) isn't settled, and came out 0.90 eV above the valence-band top and 3.88 eV below the conduction-band bottom. (+2/+1) isn't settled, and came out 2.01 eV above the valence-band top and 2.77 eV below the conduction-band bottom. (+1/0) lies 3.74 eV above the valence-band top and 1.04 eV below the conduction-band bottom. (0/−3) isn't settled: at a charge of −1, a further hole may well be held like the one before it, but this method can't show by how much. The charge of 0 may not be stable at all, since the state at a charge of −2 may lie lower.", "Counting from the valence-band top, the study from r²SCAN's energies, in the same gap, has (+3/+2) at 1.41 eV; (+2/+1) at 2.31 eV; (+1/0) at 3.41 eV. Not all of that study's levels are settled.", "At a charge of +3, it has 6 O at 1.79 to 2.00 Å, where Ca had 6 O at 2.34 to 2.40 Å, and 3 O atoms have moved 0.6 to 0.8 Å towards the defect's site. At a charge of +2, with one unpaired electron and 87% of the atoms' spin on one V, it has 6 O at 1.83 to 2.08 Å, where Ca had 6 O at 2.34 to 2.40 Å, and 2 O atoms have moved 0.6 to 0.7 Å towards the defect's site. At a charge of +1, with two unpaired electrons and 89% of the atoms' spin on one V, it has 6 O at 1.96 to 2.09 Å, where Ca had 6 O at 2.34 to 2.40 Å. At a charge of 0, with three unpaired electrons and 74% of the atoms' spin on one V, it has 6 O at 2.06 to 2.10 Å, where Ca had 6 O at 2.34 to 2.40 Å. At a charge of −3, with two unpaired electrons and 70% of the atoms' spin on four V, it has 6 O at 2.01 to 2.15 Å, where Ca had 6 O at 2.34 to 2.40 Å.", "At a charge of −3, HSE06 leaves a force of 3.4 eV/Å, net of any in the perfect cell, on an atom, so that state might gain up to some tenths of an eV by relaxing.", "These further numbers aren't settled. By HSE06's own states, at +3, +2, +1, 0 and −3, (0/−3) lies 0.05 eV below the conduction-band bottom."], "on_the_method": {"known_error": "This sort of defect wasn't checked systematically, but donors' levels deeper than 0.1 eV were 0.3 eV from measured ones on average, and anion vacancies' 0.5 eV."}}, "run_times": {"this_property": ["Our DFT code, r²SCAN single point (11 atoms, 60 k-points): 8 s on 4 vCPUs (AMD EPYC).", "Our DFT code, HSE06 single point with band energies (11 atoms, 36 k-points, bands at 4 k-points): 43 s on 16 vCPUs (AMD EPYC).", "Our DFT code, r²SCAN single point with band energies (11 atoms, 135 k-points, bands at 4 k-points): 10 s on 4 vCPUs (AMD EPYC).", "Our DFT code, r²SCAN DFPT Γ-point phonons, permittivity and Born charges with their ground state (11 atoms, 60 k-points, further k-points of its own for the field's response): 19 s on 16 vCPUs (AMD EPYC).", "pydefect, finite-size charge corrections, 43 runs: 2 to 4 s each on 4 vCPUs, summing to 98 s.", "Its runs, timed or not, include those on the perfect crystal, and the semilocal search for the defect's structures."]}}